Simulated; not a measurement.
{"formula": "Li3NbO4", "space_group": "I-43m", "property": "point defect", "of": {"defect": "W on Nb's site"}, "method": {"name": "HSE06 supercell at one k-point, with the atoms relaxed from where r²SCAN left them after a search in PBEsol, and corrected for its size, with r²SCAN's changes of energy in a larger supercell of 256 atoms", "program": "VASP 6.6.1, with our DFT code for the band gap and the permittivities, and pydefect 0.10.1 for the correction", "known_error": "Twenty donors' levels were 0.13 eV from measured ones on average, but the eight deeper than 0.1 eV were 0.3 off and the worst 1.2; those tests had no larger supercell and no relaxation in the hybrid."}, "notes": ["Where W has a partly filled d or f shell, its levels are less sure, since its starting structures and spins come from semilocal functionals, and a hybrid too can misplace such a shell.", "Each charge's spin was chosen at a k-point that splits degenerate levels, and in PBEsol unless another came close there, so a higher one may be the true one. Only the nearest neighbours are listed, so longer bonds may be left out.", "Spin–orbit coupling is left out, though it is strong in the 5d shell of W, so any level or spin that involves that shell is less sure.", "The remaining notes are on the crystal's structure and ground state.", "In a wide-gap oxide of Ti, V, Nb, Ta, Mo or W, the gap in r²SCAN is typically 0 to 15% below the measured edge of absorption, by our tests."], "caution": "Some of these results are doubtful; see the notes after them.", "values": {"host_band_gap_eV": 5.64, "stable_charges": [1, 0, -1], "transition_levels": [{"charges": "+1/0", "above_valence_band_eV": 4.33, "below_conduction_band_eV": 1.32}, {"charges": "0/-1", "above_valence_band_eV": 4.86, "below_conduction_band_eV": 0.78}], "capture_of_a_carrier": {"charge_before": 0, "captures": "hole", "zero_phonon_line_eV": 4.33, "relaxation_energy_eV": 1.22, "mean_phonon_energy_meV": 83, "huang_rhys_factor": 14.6, "classical_barrier_to_nonradiative_capture_eV": 1.98, "emission_peak_if_radiative_eV": 3.11, "emission_width_at_300_K_eV": 0.78}}, "structure": {"cell": {"a": 8.397}, "sites": [["Li", "24g", 0.1211, 0.1211, 0.3937], ["Nb", "8c", 0.3594, 0.3594, 0.3594], ["O", "8c", 0.1134, 0.1134, 0.1134], ["O", "24g", 0.123, 0.123, 0.6372]], "relaxed_in": "r²SCAN", "starting_structure": "a measured one from the Crystallography Open Database"}, "ground_state": {"method": "r²SCAN", "program": "our DFT code", "energy_above_hull_meV_per_atom": 0, "magnetic_order": "none"}, "notes_on_the_results": {"notes": ["Charges from +1 to −1 were calculated, in a supercell of 128 atoms whose images lie 11.9 Å apart. There, at one mean-value k-point, away from Γ, VASP relaxed 13 defect structures with PBEsol, and then, with r²SCAN, the best at each charge that the defect held. A relaxation stops, often at its first step in the second functional, once it is predicted to gain under 4 meV more in the first or 8 meV in the second, and that gain is counted. One that runs out of steps may have up to 50 meV left. The size correction (after Kumagai and Oba) uses a static permittivity of 17.3.", "VASP then relaxed the perfect cell and three of the defect's structures in HSE06, on the same lattice. The perfect cell's atoms moved by up to 0.02 Å, which gained 0.21 eV, and the defect's structures were given the same moves beforehand. The valence-band top is the perfect cell's highest level, moved by r²SCAN's step from its k-point to the true top. The gap of 5.64 eV is HSE06's by our DFT code on r²SCAN's structure, plus the 0.13 eV by which relaxing widened it at the cell's k-point.", "With r²SCAN, VASP also relaxed the states that are stable or nearly so in a larger supercell, of 256 atoms whose images lie 14.5 Å apart, and corrected them likewise. That changed their energies by 0.00 eV at +1, −0.01 eV at 0 and +0.02 eV at −1. HSE06 wasn't run in that cell, and its energies at those charges are given the same changes.", "As the Fermi level rises through the gap, the defect's charge goes from +1 to 0, then −1. (+1/0) lies 4.33 eV above the valence-band top and 1.32 eV below the conduction-band bottom. (0/−1) lies 4.86 eV above the valence-band top and 0.78 eV below the conduction-band bottom.", "Counting from the valence-band top, the study from r²SCAN's energies, in HSE06's gap of 5.51 eV on r²SCAN's structure, has (+1/0) at 4.47 eV; (0/−1) at 4.82 eV.", "At a charge of +1, it has 6 O at 1.82 to 2.06 Å, where Nb had 6 O at 1.86 to 2.15 Å. At a charge of 0, with one unpaired electron and 79% of the atoms' spin on one W, it has 6 O at 1.82 to 2.11 Å, where Nb had 6 O at 1.86 to 2.15 Å. At a charge of −1, it has 6 O at 1.82 to 2.09 Å, where Nb had 6 O at 1.86 to 2.15 Å, and lies 0.3 Å off the site.", "The defect's own relaxation in HSE06 gained 0.02 eV at +1, 0.06 eV at 0 and 0.03 eV at −1.", "At a charge of 0 the defect can capture a hole from the valence-band top, which frees 4.33 eV. The atoms then move, by 1.5 amu^½ Å in mass-weighted distance, and give 1.22 eV to phonons, so the emission peaks at 3.11 eV. Of that relaxation, 0.41 eV is the correction for the cell's size, mostly for the ions' polarisation beyond it. The motion and its forces are only those within the cell. By the forces that set off that motion, the phonons' mean energy is 83 meV, and so the Huang–Rhys factor is 15. That makes the band 0.75 eV wide at half its height in the cold, and 0.78 eV at 300 K. The two states' parabolas cross 2.0 eV up, which is the classical barrier to capture without light. Any error in HSE06's gap passes into these energies. Stiff modes rule the phonons' mean energy, so the Huang–Rhys factor is a lower bound. This isn't the light of a transition within W's own d or f shells, which wasn't calculated. In our one test, HSE06 put the emission of C in GaN 0.6 eV too low.", "In the study in r²SCAN, the last electron at a charge of −1 is bound hardly more deeply, if at all, than one that traps itself in the perfect crystal, which gains 0.64 eV with its self-interaction avoided. So it may belong or pass to the host, and that charge may not be stable. In such a compound of Nb, HSE06's gap may be too wide as well as too narrow, and the levels' depths err with it."]}, "run_times": {"this_property": ["Our DFT code, r²SCAN single point (32 atoms, 32 k-points): 11 s on 4 vCPUs (AMD EPYC).", "Our DFT code, HSE06 single point with band energies (32 atoms, 3×3×3 k-mesh, bands at 3 k-points): 59 s on 16 vCPUs (AMD EPYC).", "Our DFT code, r²SCAN single point with band energies (32 atoms, 4×4×4 k-mesh, bands at 4 k-points): 7 s on 4 vCPUs (AMD EPYC).", "Our DFT code, r²SCAN DFPT Γ-point phonons, permittivity and Born charges with their ground state (32 atoms, 32 k-points, further k-points of its own for the field's response): 29 s on 16 vCPUs (AMD EPYC).", "pydefect, finite-size charge corrections, 18 runs: 2 to 4 s each on 4 vCPUs (AMD EPYC), summing to 43 s.", "Its runs, timed or not, include those on the perfect crystal, and the semilocal search for the defect's structures."]}}